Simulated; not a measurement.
{"formula": "MoNiRh2", "space_group": "Pmmn", "property": "plasma frequency and Fermi velocity", "method": {"name": "r²SCAN", "program": "The DFT code and BoltzTraP2 26.3.1", "known_error": "In our tests on 28 metals, its plasma frequencies missed the measured ones by 13% in the median and were mostly too high, most of all in the magnets Fe and FeSn, at 1.7 and 2.6 times the measured."}, "notes": ["BoltzTraP2 interpolated the bands from 2172 irreducible k-points. The sums over the Fermi surface are at 300 K, without spin–orbit coupling. The plasma frequency is Drude's, unscreened. All electrons are taken to have one mean free path λ, which isn't calculated. Correlations that make electrons heavier are left out."], "values": {"plasma_frequency_eV": 3.59, "rms_fermi_velocity_1e5_m_per_s": 3.06, "resistivity_times_mean_free_path_1e-16_ohm_m2": 13.2, "lowest_plasma_frequency_eV": 2.79, "highest_plasma_frequency_eV": 4.3, "resistivity_times_mean_free_path_along_best_axis_1e-16_ohm_m2": 9.68, "resistivity_times_mean_free_path_along_worst_axis_1e-16_ohm_m2": 19.8}, "structure": {"origin_choice": 2, "cell": {"a": 4.242, "b": 5.397, "c": 4.642}, "sites": [["Mo", "2a", 0.25, 0.25, 0.1603], ["Ni", "2b", 0.25, 0.75, 0.1663], ["Rh", "4e", 0.25, 0.0029, 0.6784]], "relaxed_in": "r²SCAN", "starting_structure": "a calculated one from the Alexandria database"}, "ground_state": {"method": "r²SCAN", "program": "dft", "energy_above_hull_meV_per_atom": 0, "magnetic_order": "none"}, "notes_on_the_results": {"notes": ["The plasma frequency is 4.30 eV along a, 3.52 along b and 2.79 along c, with a root mean square of 3.59. On their own k-mesh, these sums have 0.70 states per eV and atom at the Fermi level.", "The resistivity times λ is 9.68 × 10⁻¹⁶ Ω m² along a, 13.5 along b and 19.8 along c, with a harmonic mean of 13.2."]}, "run_times": {"this_property": ["r²SCAN single point with band energies (8 atoms, 420 k-points, bands at 128 k-points): 18 s on 4 vCPUs (AMD EPYC).", "r²SCAN single point with band energies, 7 runs (8 atoms, 420 k-points): from 8 s (bands at 325 k-points) to 16 s (bands at 1,086 k-points) on 16 vCPUs (AMD EPYC), summing to 86 s.", "BoltzTraP2, band interpolation and Boltzmann transport, 4 runs (8 atoms): from 3 s (6 bands, 128 irreducible k-points) to 25 s (8 bands, 2,172 irreducible k-points) on 4 vCPUs (Intel Xeon), summing to 38 s.", "Together these used 27 vCPU-minutes."]}}